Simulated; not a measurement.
{"formula": "MgTe", "space_group": "P6_3mc", "property": "relaxed structure and ground state", "method": {"name": "LAK", "program": "VASP 6.6.1", "in_general": "The crystal is relaxed with density functional theory in VASP, a plane-wave PAW code, using LAK, a meta-GGA functional, with spin. DFT starts from a learned potential's guess (PET-MAD or PET-OMat) where that lies near the starting structure, and from the starting structure too where the guess goes far. A few collinear magnetic orders are tried wherever a moment survives, and the relaxation keeps the starting symmetry unless such an order lowers it. All this is at 0 K, for perfectly ordered crystals, without zero-point energy, spin–orbit coupling, a Hubbard U or long-range dispersion forces. VASP gives the energies, forces and stresses, and our own optimiser moves the atoms and the cell, with the stress corrected for the finite cutoff.", "caveats": ["Spin–orbit coupling, which is left out, may narrow this gap. In our tests on 257 tellurides, pooled over methods from PBE and r²SCAN to hybrids and G₀W₀, it took 0.2 eV off the gap in the median, and up to 0.6."]}, "values": {"volume_Å3_per_atom": 34.71, "density_g_per_cm3": 3.63, "formation_energy_eV_per_atom": -0.97, "band_gap_eV": 3.23, "least_direct_gap_eV": 3.23, "magnetic_order": "none"}, "structure": {"cell": {"a": 4.616, "c": 7.523}, "sites": [["Mg", "2b", "1/3", "2/3", 0], ["Te", "2b", "1/3", "2/3", 0.3759]], "relaxed_in": "LAK", "starting_structure": "a measured one from the Crystallography Open Database", "before_relaxation": {"space_group": "P6_3mc", "cell": {"a": 4.54, "c": 7.395}, "sites": [["Mg", "2b", "1/3", "2/3", 0], ["Te", "2b", "1/3", "2/3", 0.37]]}}, "measured": ["Measured at an unlisted temperature: a = 4.540 Å and c = 7.395 Å (Klemm and Wahl, Zeitschrift für anorganische und allgemeine Chemie 266, 289, 1951; COD 1538744). The relaxed volume is 5.2% larger. In the measured cell, the relaxed fractional coordinates put every atom within 0.03 Å of its measured place."], "notes_on_the_results": {"notes": ["Relaxed MgTe: space group P6_3mc, 4 atoms in the primitive cell, 34.71 Å³ per atom, 3.63 g/cm³", "Neighbours: Mg has 4 Te (3 at 2.82 and 1 at 2.83 Å) [MgTe₄ tetrahedron]. Te has 4 Mg (3 at 2.82 and 1 at 2.83 Å).", "Formation energy: −0.970 eV per atom, from hcp Mg (space group P6_3/mmc) and trigonal Te (space group P3_121).", "Magnetism: no moments survive from a start with parallel spins.", "Band gap (LAK): 3.23 eV, direct, at Γ. Spin–orbit coupling, which is left out, may narrow this gap. In our tests on 257 tellurides, pooled over methods from PBE and r²SCAN to hybrids and G₀W₀, it took 0.2 eV off the gap in the median, and up to 0.6."]}, "run_times": {"this_calculation": ["VASP, LAK single point, 2 runs (4 atoms): 25 s (48 k-points, spin-polarised, light settings) and 33 s (196 k-points) on 4 vCPUs (AMD EPYC).", "The learned potential PET-OMat, finite-difference Hessian to precondition DFT's relaxation (4 atoms): 13 s on 4 vCPUs (Intel Xeon).", "VASP, LAK relaxation (4 atoms, 48 k-points, 3 steps): 59 s on 4 vCPUs (AMD EPYC).", "VASP, LAK single point with band energies (4 atoms, 75 k-points, bands at 63 k-points): 65 s on 4 vCPUs (AMD EPYC).", "Together these used 13 vCPU-minutes."]}}